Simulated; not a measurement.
{"formula": "Nb2O5", "space_group": "I4/mmm", "property": "orbital make-up of the electronic states", "method": {"name": "r²SCAN, with Löwdin's projections of the states", "program": "our DFT code", "known_error": "In our tests on 61 crystals, our DFT code and VASP agreed within 0.05 eV on a centre and 1 point on a share nine times in ten, but another choice of orbitals often changes a share by 10 to 60% of itself, and typically moves a centre by 0.1 eV, or by 0.3 for an early metal's d and 0.7 for a metal's p."}, "notes": ["Our DFT code projects the states on free atoms' orbitals, made orthogonal by Löwdin's method, and our own script averages over energy, so counts and shares are approximate.", "A shell's centre is the mean energy of the middle 80% of its filled states, over all its element's atoms, and its marks are the means around their 10% and 90% points. Its count includes its share of the bonds, so a formally empty shell has one too.", "What a shell has below the lowest energy that is counted, as in the 2s bands of N, O and F, is left out, so its count can be short.", "Energies are from the valence-band top, and states are counted down to −12 eV. A shell may have gaps between its marks, so its centre is a mean and needn't be a level. Weight in a distant band can pull a mark far out, and the centre too.", "The shares of the highest filled and the lowest empty state are means over any states that are degenerate with them. Those within 0.3 eV can differ, since a flatter band nearby can outweigh that state.", "The rest of the states lies in shells that aren't named, such as most elements' outer s, or in no orbital, as between the atoms. Most metals' empty p shells aren't projected on, so their neighbours' counts and shares take in part of that weight.", "The remaining notes are on the crystal's structure and ground state.", "A real form can lie above another if it is made at high pressure or temperature. DFT can also misrank two forms, as r²SCAN puts rutile above anatase, and hcp Co above bcc.", "The gap in r²SCAN is typically 20 to 30% too narrow, by our tests."], "caution": "The crystal's structure or ground state is in some doubt; see the notes after the results.", "values": {"filled_shells": {"Nb 4d": {"electrons_per_atom": 2.5, "centre_eV": -3.86, "lower_mark_eV": -5.5, "upper_mark_eV": -2.0}, "O 2p": {"electrons_per_atom": 4.8, "centre_eV": -2.67, "lower_mark_eV": -5.0, "upper_mark_eV": -0.8}}, "shares_within_0.3_eV_of_the_valence_band_top_percent": {"O 2p": 96, "Nb 4d": 2, "the rest": 1}, "shares_within_0.3_eV_of_the_conduction_band_bottom_percent": {"Nb 4d": 90, "O 2p": 9, "the rest": 1}, "shares_of_the_highest_filled_state_percent": {"O 2p": 96, "Nb 4d": 3, "the rest": 1}, "shares_of_the_lowest_empty_state_percent": {"Nb 4d": 94, "O 2p": 6, "the rest": 1}}, "structure": {"cell": {"a": 20.457, "c": 3.802}, "sites": [["Nb", "8i", 0.1313, 0, 0], ["Nb", "8i", 0.4003, 0, 0], ["Nb", "16l", 0.1351, 0.2662, 0], ["O", "8h", 0.0698, 0.0698, 0], ["O", "8h", 0.2061, 0.2061, 0], ["O", "8j", 0.0665, 0.5, 0], ["O", "8j", 0.3554, 0.5, 0], ["O", "16l", 0.0693, 0.2099, 0], ["O", "16l", 0.0687, 0.3475, 0], ["O", "16l", 0.2104, 0.3513, 0]], "relaxed_in": "r²SCAN", "starting_structure": "a calculated one from the Materials Project"}, "ground_state": {"method": "r²SCAN", "program": "our DFT code", "energy_above_hull_meV_per_atom": 16, "magnetic_order": "none"}, "notes_on_the_results": {"notes": ["The remaining notes are on the crystal's structure and ground state.", "The crystal lies 16 meV per atom above another structure of this formula, a measured one (COD 1528678) in space group C2/c."]}, "run_times": {"this_property": ["Our DFT code, r²SCAN single point with density of states (56 atoms, 7×7×7 k-mesh, 15×15×15 k-mesh for the density of states): 9.7 min on 16 vCPUs (AMD EPYC)."]}}